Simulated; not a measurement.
{"formula": "Cs2Sc2PaS6", "space_group": "C2/m", "property": "Bader charges", "method": {"name": "r²SCAN+rVV10, with Bader's analysis of the density", "program": "our DFT code", "known_error": "In our tests on over 100 crystals, our DFT code's and VASP's mean charges of an element differed by 0.01 e in the median, and by about 0.3 e at most, in perchlorates, where our DFT code's match a calculation with all the electrons."}, "notes": ["A Bader charge is not an oxidation state: in a salt it's usually smaller, and in an alloy it also counts how the atoms share the space.", "Our own script averages the atoms' charges, and gives any maximum of the density on a bond between two like atoms of a non-metal or metalloid to those atoms.", "The values leave out spin–orbit coupling.", "The remaining notes are on the crystal's structure and ground state.", "Few compounds of Pa have been made, so a missing competing phase is likelier than usual.", "A partly filled 5f shell has several states in r²SCAN, and a calculation can end in one that is up to 0.1 eV per atom above the lowest, with another gap and another ranking of the magnetic orders.", "r²SCAN puts the filled 5f levels of protactinium too high and the empty ones too low, so the real gap may be much wider than r²SCAN's.", "The ground state's two gaps alone don't show whether spin–orbit coupling has inverted the bands.", "With spin–orbit coupling a gap in r²SCAN+rVV10 is usually too narrow, unless the bands are inverted, so it needn't be nearer the real one than the gap without.", "r²SCAN+rVV10 can choose the wrong magnetic order, or give one to a crystal that really has none."], "caution": "The crystal's structure or ground state is in some doubt; see the notes after the results.", "structure": {"cell": {"a": 6.692, "b": 11.657, "c": 8.448, "beta": 105.24}, "sites": [["Cs", "4g", 0, 0.1659, 0], ["Sc", "4h", 0, 0.3334, 0.5], ["Pa", "2c", 0, 0, 0.5], ["S", "4i", 0.2887, 0, 0.3246], ["S", "8j", 0.2302, 0.1727, 0.6743]], "relaxed_in": "r²SCAN+rVV10", "starting_structure": "a calculated one from the Alexandria database"}, "values": {"mean_charges_e": {"Cs": 0.82, "Sc": 1.88, "Pa": 2.24, "S": -1.27}, "mean_basin_volumes_Å3": {"Cs": 36.4, "Sc": 10.3, "Pa": 19.9, "S": 31.7}}, "ground_state": {"method": "r²SCAN+rVV10", "program": "our DFT code", "energy_above_hull_meV_per_atom": 9, "magnetic_order": "ferromagnetic", "kind_of_order_is_decided_in_this_method": false}, "notes_on_the_results": {"notes": ["The basins leave out 4% of the cell, where the density is under 0.001 electrons per bohr³.", "The remaining notes are on the crystal's structure and ground state.", "The ground state's moments on protactinium are the spins alone, without the orbital moments that spin–orbit coupling brings. The real moments on protactinium, and their order, may be quite different, or they may vanish.", "The magnetic order is undecided, since the lowest states are too close to rank with confidence."]}, "run_times": {"this_property": ["Our DFT code, r²SCAN+rVV10 single point with Bader charges (11 atoms, 144 k-points, spin-polarised): 28 s on 16 vCPUs (AMD EPYC)."]}}